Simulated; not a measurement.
{"formula": "FeWO4", "space_group": "Pbcn", "property": "Bader charges", "method": {"name": "r²SCAN+U (U = 2.5 eV on Fe and 3 eV on W), with Bader's analysis of the density", "program": "our DFT code", "known_error": "In our tests on over 100 crystals, our DFT code's and VASP's mean charges of an element differed by 0.01 e in the median, and by about 0.3 e at most, in perchlorates, where our DFT code's match a calculation with all the electrons."}, "notes": ["A Bader charge is not an oxidation state: in a salt it's usually smaller, and in an alloy it also counts how the atoms share the space.", "Our own script averages the atoms' charges, and gives any maximum of the density on a bond between two like atoms of a non-metal or metalloid to those atoms.", "The values leave out spin–orbit coupling.", "The remaining notes are on the crystal's structure and ground state.", "In our tests on oxides, the gap in r²SCAN with a U missed measured ones by 0.5 eV on average, and was about as often too wide as too narrow.", "With spin–orbit coupling a gap in r²SCAN+U is usually too narrow, so it needn't be nearer the real one than the gap without.", "r²SCAN+U can choose the wrong magnetic order, or give one to a crystal that really has none."], "caution": "The crystal's structure or ground state is in some doubt; see the notes after the results.", "structure": {"cell": {"a": 4.708, "b": 5.71, "c": 10.152}, "sites": [["Fe", "4a", 0, 0, 0], ["W", "4c", 0, 0.3715, 0.25], ["O", "8d", 0.1918, 0.2965, 0.0958], ["O", "8d", 0.2429, 0.0701, 0.3215]], "relaxed_in": "r²SCAN+U (U = 2.5 eV on Fe and 3 eV on W)", "starting_structure": "a calculated one from the Alexandria database"}, "values": {"mean_charges_e": {"Fe": 1.55, "W": 3.17, "O": -1.18}, "mean_basin_volumes_Å3": {"Fe": 9.8, "W": 8.8, "O": 12.4}}, "ground_state": {"method": "r²SCAN+U", "program": "our DFT code", "energy_above_hull_meV_per_atom": 41, "magnetic_order": "antiferromagnetic"}, "notes_on_the_results": {"notes": ["The remaining notes are on the crystal's structure and ground state.", "The crystal lies 41 meV per atom above another structure of this formula, a measured one (COD 9008124) in space group P2/c."]}, "run_times": {"this_property": ["Our DFT code, r²SCAN+U single point with Bader charges (24 atoms, 144 k-points, spin-polarised): 29 s on 16 vCPUs (AMD EPYC)."]}}